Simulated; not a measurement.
{"formula": "K2LiAsO4", "space_group": "C2/m", "property": "relaxed structure and formation energy", "method": {"name": "r²SCAN", "program": "dft", "known_error": "On oxides and halides in our tests, it missed measured formation enthalpies by 0.07 eV per atom and volumes by 1% on average. Its competing phases and elements may have used any of our builds. Put on one zero, their energies agreed within 0.13 meV per atom in nine of ten, but about one magnetic run in fifty ended in another state."}, "notes": ["A learned potential took the relaxation's first steps, and DFT finished it. No distortion of lower symmetry was looked for, except any that an order of spins or orbitals brings, so the crystal may be unstable against one.", "The hull is built from a list of measured and predicted phases of these elements, in the same method. Most of those were relaxed by a learned potential and then loosely by DFT, which in a few left the potential's cell as it was.", "A label such as K1 counts that element's sites, in the structure's order.", "The formation energy is relative to bcc K, bcc Li, black As (not its usual form) and O₂ molecules.", "Our list of phases has no other structure of this formula, so none was compared.", "The gap in r²SCAN is typically 20 to 30% too narrow, by our tests."], "structure": {"cell": {"a": 8.319, "b": 7.664, "c": 7.507, "beta": 90.37}, "sites": [["K", "4g", 0, 0.2174, 0], ["K", "4i", 0.2934, 0, 0.3182], ["Li", "4h", 0, 0.1826, 0.5], ["As", "4i", 0.2883, 0, 0.7417], ["O", "4i", 0.103, 0, 0.6466], ["O", "4i", 0.2719, 0, 0.9666], ["O", "8j", 0.1104, 0.3199, 0.3245]], "relaxed_in": "r²SCAN", "before_relaxation": {"source": "a guess, made by putting other elements into another crystal's structure, and relaxing or resizing it with learned potentials", "space_group": "C2/m", "cell": {"a": 8.323, "b": 7.631, "c": 7.515, "beta": 90.24}, "sites": [["K", "4g", 0, 0.2182, 0], ["K", "4i", 0.2902, 0, 0.3173], ["Li", "4h", 0, 0.1825, 0.5], ["As", "4i", 0.2884, 0, 0.7416], ["O", "4i", 0.103, 0, 0.6471], ["O", "4i", 0.2718, 0, 0.9664], ["O", "8j", 0.1103, 0.319, 0.3247]]}}, "values": {"formation_energy_eV_per_atom": -1.961, "energy_above_hull_meV_per_atom": 0, "cohesive_energy_eV_per_atom": 4.15, "band_gap_eV": 4.8, "gap_is_direct": true, "least_direct_gap_eV": 4.8, "density_g_per_cm3": 3.11, "volume_Å3_per_atom": 14.95, "magnetic_order": "none", "dimensions_of_bonding": 3, "is_polar": false, "nearest_neighbours_Å": {"As–O": 1.69, "Li–O": 1.92, "K–O": 2.64}, "neighbours": {"K1": "8 O (6 at 2.71 to 2.89 and 2 at 3.25 Å)", "K2": "8 O at 2.64 to 3.12 Å [1 more O at 3.31 Å]", "Li": "4 O (2 at 1.92 and 2 at 1.97 Å) [LiO₄, with angles of 90, 102, 114 and 124°]", "As": "4 O at 1.69 Å [AsO₄ tetrahedron]", "O1": "1 As at 1.69 Å, 2 Li at 1.97 Å and 4 K (1 at 2.94, 2 at 3.25 and 1 at 3.31 Å)", "O2": "1 As at 1.69 Å and 5 K (1 at 2.64, 2 at 2.82 and 2 at 2.89 Å)", "O3": "1 As at 1.69 Å, 1 Li at 1.92 Å and 4 K at 2.71 to 3.12 Å"}, "shortest_distances_of_other_pairs_Å": {"Li–Li": 2.8, "K–Li": 3.13, "K–As": 3.18, "K–K": 3.33}, "lowest_mixture_of_other_formulas": [{"formula": "K3AsO4", "space_group": "Pnma", "share_of_atoms": 0.667, "formation_energy_eV_per_atom": -1.88, "structure_is_by_analogy": true}, {"formula": "Li3AsO4", "space_group": "Pmn2_1", "share_of_atoms": 0.333, "formation_energy_eV_per_atom": -2.087, "structure_is_from": "the Materials Project"}], "energy_above_that_mixture_meV_per_atom": -12}, "notes_on_the_results": {"notes": ["Through its 4 O, Li shares an edge with 1 Li, and corners with 4 As. Through its 4 O, As shares corners with 4 Li. That count leaves out K.", "The relaxed crystal is itself among the listed phases, one built by analogy with a form of K₂LiVO₄.", "No moments survive from a start with parallel spins.", "The band gap is direct, at Γ."]}, "run_times": {"relaxation_and_ground_state": ["The learned potential PET-MAD, first guess at the structure, which DFT may not use (16 atoms): 14 s on 4 vCPUs (AMD EPYC).", "r²SCAN single point, 2 runs (16 atoms): 19 s (36 k-points, spin-polarised) and 25 s (150 k-points) on 4 vCPUs (Intel Xeon).", "r²SCAN relaxation (16 atoms, 36 k-points, 5 steps): 5 s on 16 vCPUs (AMD EPYC).", "r²SCAN single point with band energies (16 atoms, 36 k-points, bands at 87 k-points): 8 s on 16 vCPUs (AMD EPYC).", "r²SCAN single point with band energies (16 atoms, 36 k-points, bands at 5 k-points): 11 s on 4 vCPUs (Intel Xeon).", "Together these used 8.1 vCPU-minutes."]}}